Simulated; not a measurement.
{"formula": "RhGa2Sn", "space_group": "Cmcm", "property": "Mössbauer parameters", "of": {"nucleus": "119Sn"}, "method": {"name": "r²SCAN", "program": "dft", "known_error": "In our tests its isomer shifts missed 27 measured ones by 0.12 mm/s on average, and its splittings were typically a quarter off, and too large for tin(II)."}, "notes": ["The parameters are for atoms at rest. Velocities are for the γ ray of 23.87 keV. The splitting has the sign of eQVzz, for the excited level's tabulated quadrupole moment Q of −132 mb (Stone, IAEA, INDC(NDS)-0833, 2021).", "The isomer shift is against CaSnO₃ or SnO₂, from the density at the nucleus by a straight line that is fitted to the measured shifts of 27 sites. How well it ranks similar crystals hasn't been tested.", "Spin–orbit coupling is left out, which can move the gradients at and beside Sn. In our tests it moved some heavy elements' by next to nothing, and Bi's in Bi₂Se₃ by over half.", "The remaining notes are on the crystal's structure and ground state.", "r²SCAN puts grey tin, the reference for Sn, about 0.1 eV per atom too far below white tin, the metal (against the real difference in Mehl et al., arXiv:2010.07168). So a metal's formation energy can be about 0.1 eV too high for each Sn atom, as our fit to measured intermetallics also finds, with a wide scatter. That changes its energy above the hull only where elemental Sn is a competing phase."], "values": {"sites": {"Sn": {"isomer_shift_mm_per_s": 2.23, "quadrupole_splitting_mm_per_s": -2.34, "Vzz_1e21_V_per_m2": 26.1, "asymmetry": 0.72, "Vzz_axis": "along c"}}}, "structure": {"cell": {"a": 3.769, "b": 9.047, "c": 8.238}, "sites": [["Rh", "4c", 0, 0.2158, 0.25], ["Ga", "8f", 0, 0.3584, 0.5399], ["Sn", "4c", 0, 0.9275, 0.25]], "relaxed_in": "r²SCAN", "starting_structure": "a calculated one from the Alexandria database"}, "ground_state": {"method": "r²SCAN", "program": "dft", "energy_above_hull_meV_per_atom": 103, "magnetic_order": "none"}, "notes_on_the_results": {"notes": ["By Löwdin's projections, Sn's valence shell holds 1.37 s and 2.19 p electrons, of which the p orbital along the axis of Vzz holds 0.57 electrons, and the two across it 0.81 each on average. These counts move charge from anions to cations, so they compare only between sites with like neighbours, and to about 0.03 electron. In our tests such counts followed large changes of a gradient, but not always those of about 10%. In a few test crystals an s electron was worth about +3.6 mm/s of shift, and a p electron −0.4."]}, "run_times": {"this_property": ["r²SCAN single point with electric field gradients, 2 runs (8 atoms): 12 s (1,512 k-points) and 25 s (2,916 k-points) on 16 vCPUs (AMD EPYC).", "r²SCAN single point (8 atoms, 640 k-points): 41 s on 4 vCPUs (Intel Xeon).", "Together these used 13 vCPU-minutes."]}}